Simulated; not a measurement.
{"formula": "Y6RuIr5", "space_group": "Immm", "property": "relaxed structure and formation energy", "method": {"name": "r²SCAN", "program": "our DFT code", "known_error": "On alloys and other crystals with few anions or none in our tests, it missed measured formation enthalpies by 0.05 eV per atom and volumes by 1.5% on average. Its competing phases and elements may have used any of our builds. Put on one zero, their energies agreed within 0.13 meV per atom in nine of ten, but about one magnetic run in fifty ended in another state."}, "notes": ["A learned potential took the relaxation's first steps, and DFT finished it. No distortion of lower symmetry was looked for, except any that an order of spins or orbitals brings, so the crystal may be unstable against one.", "The values with spin–orbit coupling rest on a further run, with no atom moved. All the others leave it out. In our tests on six compounds, our DFT code and VASP differed by 0.01 eV per atom on average in the coupling's effect on the formation energy.", "The hull is built from a list of measured and predicted phases of these elements, in the same method. Most of those were relaxed by a learned potential and then loosely by DFT, which in a few left the potential's cell as it was.", "In our tests the cohesive energies of 22 transition metals missed by 0.4 eV per atom on average, and a compound carries its elements' errors in proportion.", "The states at the Fermi level are averaged over about 0.1 eV.", "A label such as Y1 counts that element's sites, in the structure's order.", "The formation energy is relative to hcp Y (ferromagnetic in r²SCAN, unlike the real metal; the moments lower that metal by about 40 meV per Y atom), hcp Ru and fcc Ir.", "Our list of phases has no other structure of this formula, so none was compared."], "structure": {"cell": {"a": 4.817, "b": 6.841, "c": 14.45}, "sites": [["Y", "4g", 0, 0.2497, 0], ["Y", "8l", 0, 0.2502, 0.3337], ["Ru", "2b", 0, 0.5, 0.5], ["Ir", "2c", 0.5, 0.5, 0], ["Ir", "4i", 0, 0, 0.1656], ["Ir", "4j", 0.5, 0, 0.3326]], "relaxed_in": "r²SCAN", "before_relaxation": {"source": "a guess, made by putting other elements into another crystal's structure, and relaxing or resizing it with learned potentials", "space_group": "Immm", "cell": {"a": 4.812, "b": 6.853, "c": 14.443}, "sites": [["Y", "4g", 0, 0.2492, 0], ["Y", "8l", 0, 0.2505, 0.3337], ["Ru", "2b", 0, 0.5, 0.5], ["Ir", "2c", 0.5, 0.5, 0], ["Ir", "4i", 0, 0, 0.1644], ["Ir", "4j", 0.5, 0, 0.3323]]}}, "values": {"formation_energy_eV_per_atom": -0.787, "energy_above_hull_meV_per_atom": 10, "cohesive_energy_eV_per_atom": 6.34, "band_gap_eV": 0.0, "states_at_fermi_level_per_eV_per_atom": 0.3, "unenhanced_sommerfeld_coefficient_mJ_per_K2_per_mol_of_atoms": 0.72, "density_g_per_cm3": 11.13, "volume_Å3_per_atom": 19.84, "magnetic_order": "none", "formation_energy_with_spin_orbit_eV_per_atom": -0.765, "band_gap_with_spin_orbit_eV": 0.0, "states_at_fermi_level_with_spin_orbit_per_eV_per_atom": 0.3, "dimensions_of_bonding": 3, "is_polar": false, "nearest_neighbours_Å": {"Y–Ir": 2.94, "Y–Ru": 2.95}, "neighbours": {"Y1": "6 Ir (2 at 2.94 and 4 at 2.96 Å), 2 Ru at 2.95 Å and 6 Y (4 at 3.40, 1 at 3.42 and 1 at 3.43 Å)", "Y2": "1 Ru at 2.95 Å, 7 Ir (6 at 2.95 and 1 at 2.97 Å) and 6 Y (2 at 3.40, 2 at 3.41 and 2 at 3.42 Å)", "Ru": "8 Y at 2.95 Å and 6 Ir (4 at 3.40 and 2 at 3.42 Å)", "Ir1": "8 Y (4 at 2.95 and 4 at 2.96 Å), 4 Ir at 3.41 Å and 2 Ru at 3.42 Å", "Ir2": "8 Y (2 at 2.94, 4 at 2.95 and 2 at 2.97 Å), 2 Ru at 3.40 Å and 4 Ir (2 at 3.41 and 2 at 3.42 Å)", "Ir3": "8 Y (6 at 2.95 and 2 at 2.96 Å) and 6 Ir (4 at 3.41 and 2 at 3.42 Å)"}, "lowest_mixture_of_other_formulas": [{"formula": "Y4Ir3", "space_group": "R-3m", "share_of_atoms": 0.7, "formation_energy_eV_per_atom": -0.859, "structure_is_from": "Alexandria"}, {"formula": "Y2Ru3Ir", "space_group": "P6_3/mmc", "share_of_atoms": 0.167, "formation_energy_eV_per_atom": -0.479, "structure_is_by_analogy": true}, {"formula": "YIr2", "space_group": "Fd-3m", "share_of_atoms": 0.133, "formation_energy_eV_per_atom": -0.872, "structure_is_from": "the Materials Project"}], "energy_above_that_mixture_meV_per_atom": 10}, "notes_on_the_results": {"notes": ["The relaxed crystal is itself among the listed phases, one built by analogy with a form of Y₆Ir₅Cu.", "Weak moments appear on a coarse mesh of k-points, but not on the finest."]}, "run_times": {"relaxation_and_ground_state": ["The learned potential PET-MAD, first guess at the structure, which DFT may not use (12 atoms): 14 s on 4 vCPUs (AMD EPYC).", "Our DFT code, r²SCAN single point, 5 runs (12 atoms): from 14 s (135 k-points, light settings) to 26 s (135 k-points, spin-polarised, light settings) on 4 vCPUs (AMD EPYC), summing to 1.8 min.", "Our DFT code, r²SCAN single point, 10 runs: from 10 s (12 atoms, 432 k-points) to 71 s (24 atoms, 96 k-points, spin-polarised, light settings) on 16 vCPUs (AMD EPYC), summing to 4.6 min.", "Our DFT code, r²SCAN relaxation, 5 runs (12 atoms): from 12 s (160 k-points, 6 steps) to 49 s (432 k-points, spin-polarised, 5 steps) on 16 vCPUs (AMD EPYC), summing to 2.5 min.", "Our DFT code, r²SCAN single point with band energies (12 atoms, 192 k-points, bands at 175 k-points): 16 s on 16 vCPUs (AMD EPYC).", "Our DFT code, r²SCAN single point with density of states (12 atoms, 72 k-points, 576-point k-mesh for the density of states): 10 s on 16 vCPUs (AMD EPYC).", "Our DFT code, r²SCAN+SOC single point with density of states (12 atoms, 72 k-points, 576-point k-mesh for the density of states): 33 s on 16 vCPUs (AMD EPYC).", "Together these used 2.3 vCPU-hours."]}}